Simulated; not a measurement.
{"formula": "Cu3VTe4", "space_group": "P-43m", "property": "point defect", "of": {"defect": "Si on V's site"}, "method": {"name": "HSE06 supercell at one k-point, with the atoms held where r²SCAN+rVV10 left them after a search in PBEsol, and corrected for its size", "program": "VASP 6.6.1, with our DFT code for the band gap and the permittivities, and pydefect 0.10.1 for the correction", "known_error": "Only two deep acceptors' levels were checked, which were 0.06 and 0.13 eV deeper than measured."}, "notes": ["Charges from +1 to −1 were calculated, in a supercell of 48 atoms whose images lie 10.1 Å apart. There, at one mean-value k-point, away from Γ, VASP relaxed eight defect structures with PBEsol, and then, with r²SCAN+rVV10, the best at each charge that the defect held. A relaxation stops, often at its first step in the second functional, once it is predicted to gain under 4 meV more in the first or 8 meV in the second, and that gain is counted. One that runs out of steps may have up to 50 meV left. The size correction (after Kumagai and Oba) uses a static permittivity of 11.4.", "Only the nearest neighbours are listed, so longer bonds may be left out.", "The remaining notes are on the crystal's structure and ground state.", "r²SCAN+rVV10 puts Cu's and Ag's filled d levels too high, so such a compound's gap is typically 0.6 to 1.1 eV too narrow, and can close."], "caution": "Some of these results are doubtful; see the notes after them.", "values": {"host_band_gap_eV": 1.1, "stable_charges": null, "transition_levels": [{"charges": "0/-1", "above_valence_band_eV": null, "below_conduction_band_eV": null}]}, "structure": {"cell": {"a": 5.846}, "sites": [["Cu", "3c", 0, 0.5, 0.5], ["V", "1b", 0.5, 0.5, 0.5], ["Te", "4e", 0.2467, 0.2467, 0.2467]], "relaxed_in": "r²SCAN+rVV10", "starting_structure": "a calculated one from the Materials Project"}, "ground_state": {"method": "r²SCAN+rVV10", "program": "our DFT code", "energy_above_hull_meV_per_atom": 0, "magnetic_order": "none"}, "notes_on_the_results": {"notes": ["VASP then ran HSE06 on two of the defect's structures and on the perfect cell, with the atoms held. Those are the states that were stable in r²SCAN or might become so, and the hybrid hasn't tested any other charge. The valence-band top is the perfect cell's highest level, moved by r²SCAN's step from its k-point to the true top, and the gap of 1.1 eV is HSE06's by our DFT code. These values leave out spin–orbit coupling, which narrows the ground state's gap by 0.09 eV.", "A carrier is widely spread in the hybrid. In so small a cell its exchange with itself and the size correction then make its level too deep, so that isn't settled. In our tests such acceptors came out 0.15 to 0.35 eV deeper than measured.", "As the Fermi level rises through the gap, the defect's charge seems to go from 0 to −1. (0/−1) isn't settled, and came out 0.23 eV above the valence-band top and 0.86 eV below the conduction-band bottom. No positive state was found to be stable in the gap.", "Counting from the valence-band top, the study from r²SCAN+rVV10's energies, in the same gap, has (0/−1) at 0.08 eV.", "At a charge of −1, it has 3 Cu at 2.45 to 2.49 Å and 4 Te at 2.54 to 2.73 Å, where V had 4 Te at 2.56 Å and 6 Cu at 2.92 Å (of which 3 Cu are now 3.33 Å away), and lies 0.5 Å off the site. At a charge of 0, with one unpaired electron and 46% of the atoms' spin on three V, it has 3 Cu at 2.44 to 2.49 Å and 4 Te at 2.54 to 2.72 Å, where V had 4 Te at 2.56 Å and 6 Cu at 2.92 Å (of which 3 Cu are now 3.33 to 3.38 Å away), and lies 0.6 Å off the site.", "At a charge of 0 a carrier has a wide orbital, which in so small a cell gains up to 0.11 eV too much by exchange with itself, so it may be bound that much less.", "At a charge of 0 the host's own atoms have taken moments in the hybrid, which the runs without spin lack. That can make it far too stable, so these levels and energies can't be trusted."]}, "run_times": {"this_property": ["Our DFT code, r²SCAN single point, 2 runs (8 atoms): 5 s (54 k-points) and 9 s (256 k-points) on 4 vCPUs (Intel Xeon).", "Our DFT code, r²SCAN single point with band energies (8 atoms, 108 k-points, bands at 51 k-points): 8 s on 16 vCPUs (Intel Xeon).", "Our DFT code, r²SCAN single point with band energies, 2 runs (8 atoms): 7 s (108 k-points, bands at 44 k-points) and 7 s (5×5×5 k-mesh, bands at 4 k-points) on 4 vCPUs.", "Our DFT code, HSE06 single point with band energies (8 atoms, 5×5×5 k-mesh, bands at 4 k-points): 96 s on 16 vCPUs (AMD EPYC).", "Our DFT code, HSE06 single point (8 atoms, 5×5×5 k-mesh): 23 s on 16 vCPUs (AMD EPYC).", "Our DFT code, r²SCAN DFPT Γ-point phonons, permittivity and Born charges with their ground state (8 atoms, 108 k-points, further k-points of its own for the field's response): 1.8 min on 4 vCPUs (Intel Xeon 6975P-C).", "pydefect, finite-size charge corrections, 8 runs: 2 to 3 s each on 4 vCPUs (AMD EPYC), summing to 19 s.", "Its runs, timed or not, include those on the perfect crystal, and the semilocal search for the defect's structures."]}}